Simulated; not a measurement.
{"formula": "Nb6CoAl", "space_group": "Pm-3", "property": "electric field gradients and quadrupole couplings", "method": {"name": "r²SCAN", "program": "dft", "known_error": "In our tests on 74 crystals, none a known magnet or with a U, 83 quadrupole couplings lay typically 10% from the measured ones, but small ones can be far off, and in four salts with nearly degenerate d orbitals Fe's Mössbauer splittings were mostly 1.6 to 3 times too large."}, "notes": ["The gradients are for atoms at rest. Vzz is the tensor's principal value of largest size. A coupling is the size of eQVzz/h, for the isotope's tabulated quadrupole moment Q (Stone, IAEA, INDC(NDS)-0833, 2021).", "The gradients are those of the magnetic state, whose order, uneven filling of the orbitals or slight distortion can give a site a gradient or an asymmetry that the structure's symmetry forbids. Where it makes a site's atoms differ, the largest is given. An NQR line leaves out the hyperfine field of that order, which would split it.", "The remaining notes are on the crystal's structure and ground state.", "r²SCAN puts the magnetic metals Cr, Fe and Co too low in energy beside many of their compounds, so one that has been made can seem unstable, most of all where that element is among its competing phases.", "r²SCAN can give a metal moments that are too large, or that the real one lacks, and can choose the wrong order."], "structure": {"cell": {"a": 5.124}, "sites": [["Nb", "6f", 0.2441, 0, 0.5], ["Co", "1a", 0, 0, 0], ["Al", "1b", 0.5, 0.5, 0.5]], "relaxed_in": "r²SCAN", "starting_structure": "a calculated one from the Alexandria database"}, "values": {"sites": {"Nb": {"Vzz_1e21_V_per_m2": 13.7, "asymmetry": 0.23, "Vzz_axis": "along ⟨100⟩ (towards a neighbouring Nb)", "isotope": "93Nb", "quadrupole_coupling_size_MHz": 106, "highest_NQR_line_MHz": 17.5}, "Co": {"Vzz_1e21_V_per_m2": 0.0}, "Al": {"Vzz_1e21_V_per_m2": 0.0}}}, "ground_state": {"method": "r²SCAN", "program": "dft", "energy_above_hull_meV_per_atom": 58, "magnetic_order": "ferromagnetic"}, "notes_on_the_results": {"notes": ["By Löwdin's projections, Nb's d orbitals hold 4.39 electrons, and dxy + dx²−y² − (dxz + dyz)/2 − dz² is −0.22, with z along the axis of Vzz. These counts move charge from anions to cations, so they compare only between sites with like neighbours, and to about 0.03 electron. A positive imbalance makes Vzz more positive, but uneven p orbitals, which aren't counted, often outweigh it."]}, "run_times": {"this_property": ["r²SCAN single point with electric field gradients, 2 runs (8 atoms, spin-polarised): 23 s (1,372 k-points) and 41 s (3,456 k-points) on 16 vCPUs (AMD EPYC).", "r²SCAN single point (8 atoms, 864 k-points, spin-polarised): 52 s on 4 vCPUs (AMD EPYC).", "Together these used 21 vCPU-minutes."]}}